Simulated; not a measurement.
{"formula": "TlBF4", "space_group": "Pnma", "property": "spin–orbit splittings at the band edges", "method": {"name": "r²SCAN with spin–orbit coupling", "program": "dft", "known_error": "In our tests on 11 semiconductors with no atom heavier than tellurium, r²SCAN's split-off energies were typically 5% under the measured ones (in Carrier and Wei, arXiv:cond-mat/0403409), while its gaps are usually too narrow, and its spin splittings have had only one test against measurement (Sakano et al., arXiv:1205.3005)."}, "notes": ["The bands, and so the gap, were made self-consistent with spin–orbit coupling, with no atom moved.", "The crystal has an inversion, which with time reversal keeps every level twofold, so no band's spins are split.", "Coordinates of k are in the reciprocal axes of the conventional cell.", "The remaining notes are on the crystal's structure and ground state.", "Without spin–orbit coupling, the gap in r²SCAN of a halide of Tl or Pb is typically about 10% too narrow.", "With spin–orbit coupling a gap in r²SCAN is usually too narrow, so it needn't be nearer the real one than the gap without."], "values": {"r²SCAN_gap_without_the_coupling_eV": 6.13, "r²SCAN_gap_with_the_coupling_eV": 5.81, "valence_top_at": "near k = (0, 0.08, 0)", "conduction_bottom_at": "zone-boundary point k = (0, 0.5, 0.5)", "valence_spin_splitting_meV": 0, "valence_spin_splitting_coefficient_α_eV_Å": 0, "conduction_spin_splitting_meV": 0, "conduction_spin_splitting_coefficient_α_eV_Å": 0}, "structure": {"cell": {"a": 9.136, "b": 5.56, "c": 7.265}, "sites": [["Tl", "4c", 0.1839, 0.25, 0.1653], ["B", "4c", 0.0655, 0.25, 0.6914], ["F", "4c", 0.1807, 0.25, 0.5641], ["F", "4c", 0.4305, 0.25, 0.8968], ["F", "8d", 0.0778, 0.0444, 0.8044]], "relaxed_in": "r²SCAN", "starting_structure": "a measured one from the Crystallography Open Database"}, "ground_state": {"method": "r²SCAN", "program": "dft", "energy_above_hull_meV_per_atom": 0, "magnetic_order": "none"}, "notes_on_the_results": {"notes": ["Without the coupling, neither edge is a threefold level that lies clear of the other bands, so no split-off energy is given."]}, "run_times": {"this_property": ["r²SCAN+SOC single point with band energies (24 atoms, 24 k-points, with a search for the band edges over many further k-points): 18 s on 16 vCPUs (AMD EPYC)."]}}